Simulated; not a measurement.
{"formula": "MnNi2Pt6", "space_group": "C2/m", "property": "Bader charges", "method": {"name": "r²SCAN, with Bader's analysis of the density", "program": "our DFT code", "known_error": "In our tests on over 100 crystals, our DFT code's and VASP's mean charges of an element differed by 0.01 e in the median, and by about 0.3 e at most, in perchlorates, where our DFT code's match a calculation with all the electrons."}, "notes": ["Sites are numbered by element in the order of the structure's list, and are given only where an element's atoms differ by 0.05 e or more.", "A Bader charge is not an oxidation state: in a salt it's usually smaller, and in an alloy it also counts how the atoms share the space.", "Our own script averages the atoms' charges, and gives any maximum of the density on a bond between two like atoms of a non-metal or metalloid to those atoms.", "Electrons between the atoms, as in an electride, count as an atom's unless the density has a maximum there.", "The values leave out spin–orbit coupling.", "The remaining notes are on the crystal's structure and ground state.", "r²SCAN can give a metal moments that are too large, or that the real one lacks, and can choose the wrong order."], "values": {"mean_charges_e": {"Mn": 1.06, "Ni": 0.45, "Pt": -0.33}, "charges_of_unlike_sites_e": {"Pt1": -0.32, "Pt2": -0.15, "Pt3": -0.51}, "mean_basin_volumes_Å3": {"Mn": 9.6, "Ni": 10.3, "Pt": 16.4}}, "structure": {"cell": {"a": 8.508, "b": 3.874, "c": 8.132, "beta": 106.52}, "sites": [["Mn", "2a", 0, 0, 0], ["Ni", "4i", 0.3324, 0, 0.7765], ["Pt", "4i", -0.0012, 0, 0.6782], ["Pt", "4i", 0.3337, 0, 0.4465], ["Pt", "4i", 0.3344, 0, 0.1048]], "relaxed_in": "r²SCAN", "starting_structure": "a calculated one from the Alexandria database"}, "ground_state": {"method": "r²SCAN", "program": "our DFT code", "energy_above_hull_meV_per_atom": 45, "magnetic_order": "antiferromagnetic"}, "run_times": {"this_property": ["Our DFT code, r²SCAN single point with Bader charges (18 atoms, 405 k-points, spin-polarised): 1.7 min on 16 vCPUs (AMD EPYC)."]}}